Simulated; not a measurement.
{"formula": "Pd12GaSn3", "space_group": "P4/mmm", "property": "Bader charges", "method": {"name": "r²SCAN, with Bader's analysis of the density", "program": "our DFT code", "known_error": "In our tests on over 100 crystals, our DFT code's and VASP's mean charges of an element differed by 0.01 e in the median, and by about 0.3 e at most, in perchlorates, where our DFT code's match a calculation with all the electrons."}, "notes": ["Sites are numbered by element in the order of the structure's list, and are given only where an element's atoms differ by 0.05 e or more.", "A Bader charge is not an oxidation state: in a salt it's usually smaller, and in an alloy it also counts how the atoms share the space.", "Our own script averages the atoms' charges, and gives any maximum of the density on a bond between two like atoms of a non-metal or metalloid to those atoms.", "Electrons between the atoms, as in an electride, count as an atom's unless the density has a maximum there.", "The values leave out spin–orbit coupling."], "structure": {"cell": {"a": 3.986, "c": 15.79}, "sites": [["Pd", "1a", 0, 0, 0], ["Pd", "1b", 0, 0, 0.5], ["Pd", "2g", 0, 0, 0.2463], ["Pd", "4i", 0, 0.5, 0.1185], ["Pd", "4i", 0, 0.5, 0.3729], ["Ga", "1c", 0.5, 0.5, 0], ["Sn", "1d", 0.5, 0.5, 0.5], ["Sn", "2h", 0.5, 0.5, 0.2441]], "relaxed_in": "r²SCAN", "starting_structure": "a calculated one from the Alexandria database"}, "values": {"mean_charges_e": {"Pd": -0.28, "Ga": 0.67, "Sn": 0.88}, "charges_of_unlike_sites_e": {"Pd1": -0.2, "Pd2": -0.29, "Pd3": -0.3, "Pd4": -0.27, "Pd5": -0.28}, "mean_basin_volumes_Å3": {"Pd": 16.0, "Ga": 12.2, "Sn": 15.4}}, "ground_state": {"method": "r²SCAN", "program": "our DFT code", "energy_above_hull_meV_per_atom": 20, "magnetic_order": "none"}, "run_times": {"this_property": ["Our DFT code, r²SCAN single point with Bader charges (16 atoms, 864 k-points): 30 s on 16 vCPUs (Intel Xeon)."]}}